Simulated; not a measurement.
{"formula": "PbCoPaO5", "space_group": "C2/c", "property": "refractive index and optical absorption", "method": {"name": "r²SCAN+U by independent particles, moved to HSE06's gap, without excitons, local fields, phonons or spin–orbit coupling", "program": "dft", "known_error": "We have no test on magnets, and in our tests on 54 other crystals with direct gaps over 1.2 eV, it missed the refractive index measured below the gap by 3% on average."}, "notes": ["The onsets share the error of HSE06's gap. In our tests on 44 magnetic insulators of 3d metals, HSE06 missed the measured gap, mostly an edge of absorption, by 0.7 eV on average, and was usually too wide.", "Coordinates of k are in the reciprocal axes of the conventional cell.", "The remaining notes are on the crystal's structure and ground state.", "Few compounds of Pa have been made, so a missing competing phase is likelier than usual.", "In our tests on oxides, the gap in r²SCAN with a U missed measured ones by 0.5 eV on average, and was about as often too wide as too narrow.", "r²SCAN+U can choose the wrong magnetic order, or give one to a crystal that really has none."], "structure": {"cell": {"a": 7.048, "b": 9.811, "c": 7.949, "beta": 112.66}, "sites": [["Pb", "4e", 0, 0.3364, 0.25], ["Co", "4e", 0, 0.6809, 0.25], ["Pa", "4a", 0, 0, 0], ["O", "4e", 0, 0.0847, 0.25], ["O", "8f", 0.1032, 0.2018, 0.6201], ["O", "8f", 0.1788, 0.4428, 0.9124]], "relaxed_in": "r²SCAN+U (U = 2.3 eV on Co)", "starting_structure": "a calculated one from the Alexandria database"}, "values": {"refractive_index_at_long_wavelengths": 2.17, "electronic_permittivity": 4.7, "refractive_index_at_589_nm": 2.26, "refractive_index_at_589_nm_by_polarisation": {"at 17° from c": 2.18, "at 40° from a": 2.3, "along b": 2.31}, "birefringence_at_long_wavelengths": 0.121, "birefringence_at_589_nm": 0.135, "abbe_number": 14, "onset_of_direct_absorption_at_1_per_μm_eV": 2.87, "onset_above_band_gap_eV": 0.12, "onset_of_direct_absorption_at_10_per_μm_eV": 3.45, "direct_absorption_at_589_nm_per_μm": 0, "efficiency_of_an_ideal_solar_cell_0.5_μm_thick_by_direct_absorption_percent": 5.2}, "ground_state": {"method": "r²SCAN+U", "program": "dft", "energy_above_hull_meV_per_atom": 145, "magnetic_order": "antiferromagnetic"}, "notes_on_the_results": {"notes": ["Every transition is moved up by 1.19 eV, which makes the least direct gap 2.83 eV, as in HSE06. The band gap in HSE06 is 2.75 eV, and without phonons nothing is absorbed between the two.", "The transition across r²SCAN+U's least direct gap, at the zone-boundary point k = (0, 0, 0.5), is forbidden or nearly so: its Kane energy 2|p|²/m is under 0.01 eV. No transition at that point up to 3.0 eV higher has a mean Kane energy of 1 eV.", "Some polarisation reaches 1 per μm at 2.86 eV, and at 3.26 eV all of them do, a spread of 0.39 eV. The first polarisation lies nearly perpendicular to the bc plane and the last along c, 85° apart. In between, the strongest absorption falls back to 1.7 per μm, at 3.16 eV.", "Up to 10 eV, the mean ε₂, smoothed by 0.1 eV, has peaks of 2.4 at 3.8 eV and 5.7 at 7.3 eV.", "Sunlight (AM1.5G) offers 3.5 mA/cm² above the band gap of 2.75 eV, of which a film 500 nm thick on a mirror, with no reflection at its front, absorbs 2.3 by direct transitions. With only the radiative loss of a perfect absorber with that gap, a film's efficiency would be 5.2%.", "In a magnet one shift for all transitions is crude, and those within an ion's own shell, which colour many such crystals, are missing. If p, d or f levels of Pb and Pa form a band edge, spin–orbit coupling mixes them, which can brighten a weak or forbidden transition, though not one that parity forbids, and can shrink the spread between polarisations. r²SCAN+U misplaces the f levels of Pa, so the transitions from or to them are unreliable."]}, "run_times": {"this_property": ["HSE06 single point with band energies (16 atoms, 30 k-points, bands at 4 k-points, spin-polarised): 6.3 min on 16 vCPUs (Intel Xeon).", "r²SCAN+U single point with independent-particle optics, 2 runs (16 atoms, 180 k-points, spin-polarised): 2.0 min (1 k-point for the optics, 58 empty bands) and 23 min (87 empty bands, k·p interpolation between the k-points) on 16 vCPUs (Intel Xeon).", "Together these used 8.5 vCPU-hours."]}}